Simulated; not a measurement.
{"formula": "LuNi4B", "space_group": "P6/mmm", "property": "electric field gradients and quadrupole couplings", "method": {"name": "r²SCAN", "program": "our DFT code", "known_error": "In our tests on 74 crystals, 83 quadrupole couplings of various elements lay typically 10% from the measured ones, and within 25% four times in five, though small ones can be far off."}, "notes": ["The gradients are for atoms at rest. Vzz is the tensor's principal value of largest size. A coupling is the size of eQVzz/h, for the isotope's tabulated quadrupole moment Q (Stone, IAEA, INDC(NDS)-0833, 2021). A site's number counts its element's sites in the structure's order.", "Spin–orbit coupling is left out, which can move the gradients at and beside Lu. In our tests it moved some heavy elements' by next to nothing, and Bi's in Bi₂Se₃ by over half."], "caution": "Some of these results are doubtful; see the notes after them.", "structure": {"cell": {"a": 4.883, "c": 6.868}, "sites": [["Lu", "1a", 0, 0, 0], ["Lu", "1b", 0, 0, 0.5], ["Ni", "2c", "1/3", "2/3", 0], ["Ni", "6i", 0.5, 0, 0.2906], ["B", "2d", "1/3", "2/3", 0.5]], "relaxed_in": "r²SCAN", "starting_structure": "a calculated one from the Materials Project"}, "values": {"sites": {"Lu1": {"Vzz_1e21_V_per_m2": 15.8, "asymmetry": 0.0, "isotope": "175Lu", "quadrupole_coupling_size_MHz": 1332, "highest_NQR_line_MHz": 285}, "Lu2": {"Vzz_1e21_V_per_m2": 14.3, "asymmetry": 0.0, "isotope": "175Lu", "quadrupole_coupling_size_MHz": 1203, "highest_NQR_line_MHz": 258}, "Ni1": {"Vzz_1e21_V_per_m2": null}, "Ni2": {"Vzz_1e21_V_per_m2": -3.97, "asymmetry": 0.3, "isotope": "61Ni", "quadrupole_coupling_size_MHz": 15.6, "highest_NQR_line_MHz": 7.9}, "B": {"Vzz_1e21_V_per_m2": -0.66, "asymmetry": 0.0, "Vzz_axis": "along c", "isotope": "11B", "quadrupole_coupling_size_MHz": 0.648, "highest_NQR_line_MHz": 0.324}}}, "ground_state": {"method": "r²SCAN", "program": "our DFT code", "energy_above_hull_meV_per_atom": 0, "magnetic_order": "none"}, "notes_on_the_results": {"notes": ["In 10²¹ V/m², Vzz comes out as −0.31 (asymmetry 0.00) at Ni1. That isn't given as a value, since it changes much with the k-points.", "By Löwdin's projections, B's p orbital along the axis of Vzz holds 1.02 electrons, and the two across it 0.90 each on average. These counts move charge from anions to cations, so they compare only between sites with like neighbours, and to about 0.03 electron. In our tests an imbalance of under 0.2 electron followed the gradient poorly.", "The gradient at Ni2 is less sure than the known error says. In our repeats of gradients over 0.3 × 10²¹ V/m² that passed our other checks, our DFT code's and VASP's sizes differed by over a quarter at 17 of 48 sites of Ni and 12 of 44 of Ir, against 4% of all others.", "At Lu1, Lu2 and Ni2, a coarser mesh of k-points may change the gradient by up to a quarter, or by 0.04 × 10²¹ V/m² where it is small."]}, "run_times": {"this_property": ["Our DFT code, r²SCAN single point with electric field gradients (12 atoms, 1,690 k-points): 24 s on 16 vCPUs (AMD EPYC).", "Our DFT code, r²SCAN single point with electric field gradients (12 atoms, 700 k-points): 30 s on 4 vCPUs (AMD EPYC).", "Our DFT code, r²SCAN single point (12 atoms, 700 k-points): 35 s on 4 vCPUs (AMD EPYC).", "Together these used 11 vCPU-minutes."]}}